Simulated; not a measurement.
{"formula": "Cr2O3", "space_group": "R-3c", "property": "relaxed structure and ground state", "method": {"name": "r²SCAN+D3", "program": "dft", "in_general": "The crystal is relaxed with density functional theory in a plane-wave PAW code, using r²SCAN+D3, with spin. That is r²SCAN, a meta-GGA functional, with the D3(BJ) correction for dispersion forces. DFT starts from a learned potential's guess (PET-MAD or PET-OMat) where that lies near the starting structure, and from the starting structure too where the guess goes far. A few collinear magnetic orders are tried wherever a moment survives, and the relaxation keeps the starting symmetry unless such an order lowers it. All this is at 0 K, for perfectly ordered crystals, without zero-point energy, spin–orbit coupling or a Hubbard U. D3 adds an attraction between pairs of atoms, whose strength goes by their elements and their numbers of neighbours. It is used with Becke–Johnson damping and without its three-body term. D4 has one, but its pair terms differ too, since they depend on charges and have other fitted numbers. In the binding between layers, chains or molecules, that difference outweighed the triples in about half of 38 crystals that we compared. For some elements the pairs' strength can change abruptly with the number of neighbours, which put steps of up to 75 meV per atom in the energies of their measured crystals as we scaled the cells. Such steps turned up with Cr, Mn, Fe, Co, Ni, Ge, Mo, Tc, Ru, Pd, In, Sn, W, Re, Tl and Pb, though seldom with some of them."}, "notes": ["The dispersion term of r²SCAN+D3 can change abruptly with an atom's number of neighbours. As we scaled measured crystals' cells, this put steps of up to 53 meV per atom in the energies of some with Cr. We didn't check this crystal or its elements' references for such a step. One could make its cell and energy wrong."], "structure": {"cell": {"a": 4.931, "c": 13.612}, "sites": [["Cr", "12c", 0, 0, 0.1532], ["O", "18e", 0.3078, 0, 0.25]], "relaxed_in": "r²SCAN+D3", "starting_structure": "a measured one from the Crystallography Open Database", "before_relaxation": {"space_group": "R-3c", "cell": {"a": 4.957, "c": 13.592}, "sites": [["Cr", "12c", 0, 0, 0.1525], ["O", "18e", 0.3057, 0, 0.25]]}}, "values": {"volume_Å3_per_atom": 9.56, "density_g_per_cm3": 5.28, "formation_energy_eV_per_atom": -2.453, "band_gap_eV": 2.59, "least_direct_gap_eV": 2.64, "magnetic_order": "antiferromagnetic", "net_spin_moment_μB_per_formula_unit": 0.0, "largest_atomic_spin_moment_μB": 2.34}, "measured": ["Measured at an unlisted temperature: a = 4.957 Å and c = 13.592 Å (Sawada, Materials Research Bulletin, 1994; COD 9015000). The relaxed volume is 0.9% smaller. In the measured cell, the relaxed fractional coordinates put every atom within 0.01 Å of its measured place."], "notes_on_the_results": {"notes": ["Relaxed Cr₂O₃: space group R-3c, 10 atoms in the primitive cell, 9.56 Å³ per atom, 5.28 g/cm³", "Neighbours: Cr has 6 O (3 at 1.96 and 3 at 2.01 Å) [CrO₆ octahedron, angles 82 to 98°]. O has 4 Cr (2 at 1.96 and 2 at 2.01 Å). The shortest Cr–Cr distance is 2.64 Å.", "Formation energy: −2.453 eV per atom, from antiferromagnetic bcc Cr (space group Im-3m) and O₂ molecules.", "Magnetism: antiferromagnetic, with no net moment. Spins are opposed in all of the Cr–Cr pairs at 2.64 Å and in all at 2.87 Å. The spins form alternating (012) layers, 1.4 to 2.2 Å apart. The moments within atomic spheres, whose radii are about 0.4 of each atom's shortest bond and so grow with it, are Cr ±2.34 μB.", "This is the lowest state found from 12 collinear starts. On the structure relaxed from parallel spins, rougher runs with fewer k-points give the states these energies in meV per Cr, by the share of Cr–Cr pairs that are opposed: this order (all at 2.69 Å, all at 2.91 Å and none at 3.65 Å), −59; all at 2.69 Å, 2/3 at 2.91 Å and 1/3 at 3.65 Å, −41; all at 2.69 Å, half at 2.91 Å and half at 3.65 Å, −31; none at 2.69 Å, all at 2.91 Å and all at 3.65 Å, −25; parallel, 0. With each relaxed and with the full k-points, this state lies 75 meV per Cr below parallel spins. The list leaves out further states, from −21 up.", "Band gap (r²SCAN+D3): 2.59 eV, indirect, from a point near k = (0.2, 0.2, 0) to a point near k = (0, 0.37, 0.67). The least direct gap is 2.64 eV, at a point near k = (0, 0.39, 0.77). Here k is in the reciprocal axes of the conventional cell."]}, "run_times": {"this_calculation": ["r²SCAN+D3 single point, 15 runs: from 2 s (10 atoms, 4×4×4 k-mesh, light settings) to 46 s (20 atoms, 32 k-points, spin-polarised, light settings) on 4 vCPUs (Intel Xeon), summing to 3.6 min.", "r²SCAN+D3 relaxation, 2 runs (10 atoms, spin-polarised, 6 steps): 28 s (108 k-points) and 38 s (98 k-points) on 4 vCPUs (Intel Xeon).", "r²SCAN+D3 relaxation (20 atoms, 60 k-points, spin-polarised, 6 steps): 34 s on 16 vCPUs (Intel Xeon).", "r²SCAN+D3 single point with band energies (10 atoms, 432 k-points, bands at 92 k-points, spin-polarised): 57 s on 16 vCPUs (Intel Xeon).", "r²SCAN+D3 single point with band energies, 2 runs (10 atoms, 432 k-points, spin-polarised): 29 s (bands at 31 k-points) and 89 s (bands at 12 k-points) on 4 vCPUs (Intel Xeon).", "s-dftd3, D3 dispersion energies at several volumes (10 atoms): 1 s on 4 vCPUs (AMD EPYC).", "Together these used 51 vCPU-minutes."]}}